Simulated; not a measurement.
{"material": "amorphous Si₅₃Al₄₀Ba₇ oxynitride with 10% N", "family": "silicate glasses and oxynitrides", "design": {"base": "Si", "second": "Ba", "second_percent": 7, "third": "Al", "third_percent": 40, "fourth": null, "fourth_percent": 0, "nitrogen": 10}, "nominal_atomic_percent": {"Al": 15.11, "Ba": 2.64, "N": 6.22, "O": 56.01, "Si": 20.02}, "method": "One cell of this glass, which learned potentials quenched from the melt and DFT then relaxed. One cell's values scatter about the glass's. Springs kept the hot anions from pairing. So fast a quench leaves more disorder than a real glass has, and the composition may really crystallise or unmix. VASP then calculated the cells in r²SCAN+rVV10 at one k-point, without spin. A cell counts as relaxed if no force is over 0.15 eV/Å. A learned potential proposes how the ions follow a strain or a field, and directions in which it slides are pinned. That can leave one cell's modulus a fifth too high. The moduli are Voigt's averages, an upper bound. Neighbours are counted within 1.32 times the cation's usual distance to its three nearest anions, and their means are over the cations. The mean bond length averages each kind of bond's median. The formation energy is from the elements' crystals and molecules, whose runs had their own cutoff and k-meshes, with no correction. The electrons' responses are plain r²SCAN's. The spectrum is of independent electrons on a finer mesh, with the empty bands raised by HSE06's shift. Tauc's line is fitted where α is 30,000 to 200,000 per cm, and no gap is given where it ends well below the cells' lowest transitions. The index is at 633 nm, from ε∞ in a finite field, with that spectrum's dispersion.", "check_against_measurements": {"summary": "Against measurements on dense films and bulk glasses of oxides and oxynitrides, this method's mean error, and its root-mean-square error in a change, were: density 1% low and 5% (45 cases); Young's modulus 18% low and 21% (29 cases); index 1% high and 3% (34 cases); dielectric constant κ 3% low and 37% (76 cases); Tauc gap 13% low and 23% (31 cases, and 1 with no value). Over amorphous materials of all sorts, they were 1% high and 2% for 50 bond lengths, and 1% high and 13% for 53 coordination numbers. No formation energy or thermal conductivity was compared.", "properties": {"density": {"bar": "met", "least_change_taken_as_resolved": "12%"}, "Young's modulus": {"bar": "missed, with an error in a change of 21% (23% among films), against a bar of 11% and 64% for predicting no change", "least_change_taken_as_resolved": "26%"}, "refractive index": {"bar": "missed, with an error in a change of 4.1% among films, against a bar of 3.5% and 19% for predicting no change", "least_change_taken_as_resolved": "7%"}, "dielectric constant κ": {"bar": "missed, with an error in a change of 37% (45% among films), against a bar of 15% and 90% for predicting no change", "least_change_taken_as_resolved": "57%"}, "Tauc gap": {"bar": "missed, with an error in a change of 23%, against a bar of 9% and 39% for predicting no change", "least_change_taken_as_resolved": "26%"}, "mean bond length": {"bar": "missed, with an error in a change of 2.7% among films, against a bar of 2% and 22% for predicting no change", "least_change_taken_as_resolved": "4%"}, "mean coordination number": {"bar": "missed, with an error in a change of 13% (15% among films), against a bar of 10% and 69% for predicting no change", "least_change_taken_as_resolved": "17%"}}}, "atoms_in_the_cell": {"Al": 14, "Ba": 3, "N": 6, "O": 55, "Si": 20}, "density_g_per_cm3": 2.905, "youngs_modulus_gpa": 84.435, "mean_coordination": 4.432, "mean_bond_length_angstrom": 1.91, "formation_energy_ev_per_atom": -2.897, "static_dielectric_constant": 6.774, "refractive_index": 1.601, "tauc_gap_ev": 6.286, "bulk_modulus_gpa": 57.261, "shear_modulus_gpa": 33.66, "electronic_dielectric_constant": 2.527, "hse06_gap_between_levels_at_gamma_ev": 5.477, "failures": [], "structure_from_the_learned_potential": {"cubic_cell_side_angstrom": 11.009, "positions_angstrom": {"Al": [[4.202, 10.749, 9.149], [4.648, 7.5, 10.248], [9.733, 4.241, 2.655], [6.929, 10.803, 7.608], [1.23, 0.858, 8.122], [0.377, 3.825, 8.102], [7.053, 5.614, 8.075], [9.386, 1.328, 7.383], [7.535, 8.09, 9.231], [2.542, 5.742, 0.582], [5.915, 9.524, 0.574], [0.449, 0.071, 10.734], [4.174, 5.214, 8.664], [8.865, 7.795, 4.893]], "Ba": [[10.744, 7.707, 8.355], [8.086, 0.395, 2.839], [6.376, 2.388, 10.569]], "N": [[0.6, 4.904, 6.607], [1.622, 9.805, 0.325], [10.142, 0.396, 5.944], [0.732, 1.83, 0.258], [5.457, 6.591, 8.466], [9.626, 0.447, 0.201]], "O": [[10.413, 8.157, 0.818], [2.929, 1.052, 8.949], [8.981, 6.081, 10.835], [2.484, 4.344, 4.772], [4.472, 3.487, 9.059], [7.527, 4.494, 9.379], [5.824, 6.728, 2.179], [2.197, 6.901, 5.706], [1.963, 2.883, 2.553], [1.384, 8.453, 2.595], [9.22, 3.946, 5.822], [7.623, 10.717, 6.021], [6.317, 8.123, 10.538], [8.384, 0.325, 8.654], [1.055, 2.087, 4.895], [9.18, 9.455, 4.171], [3.268, 2.544, 0.113], [9.294, 8.678, 6.459], [4.357, 6.626, 4.302], [6.454, 9.28, 2.232], [3.438, 5.638, 2.035], [4.521, 8.212, 6.347], [1.752, 0.269, 6.592], [1.482, 4.4, 0.478], [8.26, 6.84, 8.294], [0.401, 10.677, 9.037], [8.826, 9.111, 9.804], [9.203, 3.236, 10.792], [7.076, 10.747, 10.947], [6.694, 2.424, 2.094], [5.534, 0.448, 8.364], [6.826, 4.661, 6.658], [7.057, 2.82, 4.696], [8.082, 4.52, 3.032], [3.248, 5.163, 7.244], [1.063, 10.641, 4.068], [4.133, 8.527, 0.67], [6.581, 9.005, 7.929], [8.306, 7.482, 1.968], [7.232, 7.611, 4.314], [7.925, 2.252, 7.141], [9.872, 6.404, 5.007], [5.417, 4.409, 3.32], [3.735, 5.964, 10.249], [10.335, 5.698, 1.949], [10.261, 4.802, 8.988], [3.094, 9.029, 4.497], [4.392, 10.773, 10.96], [10.874, 2.114, 7.949], [1.884, 3.375, 8.848], [0.001, 4.232, 3.997], [3.177, 10.424, 2.359], [4.174, 8.898, 8.906], [9.877, 2.554, 2.122], [1.626, 7.138, 0.201]], "Si": [[9.522, 6.823, 1.178], [1.46, 3.348, 4.006], [4.72, 5.813, 2.949], [6.794, 3.561, 3.223], [9.104, 10.104, 5.673], [8.541, 10.655, 10.201], [3.144, 2.653, 9.482], [1.848, 2.911, 0.913], [3.232, 9.916, 0.817], [5.178, 8.127, 7.774], [0.751, 0.563, 5.37], [10.093, 2.08, 0.581], [10.391, 4.966, 5.43], [9.022, 4.678, 9.996], [6.922, 7.775, 2.745], [2.142, 9.659, 3.387], [3.538, 7.661, 5.185], [2.177, 5.295, 6.09], [7.681, 3.44, 6.074], [0.998, 8.352, 1.005]]}}, "structure_relaxed_by_dft": {"cubic_cell_side_angstrom": 10.979, "positions_angstrom": {"Al": [[4.18, 10.722, 9.109], [4.647, 7.463, 10.217], [9.7, 4.236, 2.652], [6.91, 10.781, 7.57], [1.217, 0.813, 8.089], [0.384, 3.81, 8.083], [7.039, 5.59, 8.031], [9.364, 1.32, 7.379], [7.531, 8.05, 9.208], [2.539, 5.707, 0.573], [5.903, 9.466, 0.581], [0.427, 0.061, 10.707], [4.178, 5.184, 8.63], [8.848, 7.772, 4.904]], "Ba": [[10.749, 7.672, 8.4], [7.951, 0.422, 2.946], [6.36, 2.363, 10.528]], "N": [[0.612, 4.891, 6.59], [1.627, 9.773, 0.296], [10.11, 0.418, 5.91], [0.724, 1.808, 0.277], [5.451, 6.575, 8.435], [9.58, 0.442, 0.208]], "O": [[10.396, 8.131, 0.791], [2.893, 1.05, 8.915], [8.942, 6.067, 10.8], [2.486, 4.373, 4.74], [4.48, 3.459, 9.005], [7.495, 4.474, 9.343], [5.827, 6.682, 2.169], [2.175, 6.921, 5.695], [1.968, 2.87, 2.551], [1.4, 8.44, 2.577], [9.206, 3.911, 5.831], [7.601, 10.673, 5.98], [6.315, 8.071, 10.515], [8.362, 0.303, 8.627], [1.081, 2.11, 4.919], [9.173, 9.41, 4.157], [3.266, 2.54, 0.104], [9.296, 8.658, 6.462], [4.321, 6.665, 4.267], [6.424, 9.245, 2.249], [3.443, 5.595, 2.016], [4.508, 8.226, 6.329], [1.751, 0.238, 6.556], [1.462, 4.379, 0.479], [8.248, 6.809, 8.251], [0.369, 10.621, 9.009], [8.817, 9.066, 9.79], [9.17, 3.229, 10.786], [7.034, 10.691, 10.901], [6.638, 2.447, 2.076], [5.501, 0.447, 8.303], [6.797, 4.636, 6.62], [7.065, 2.782, 4.668], [8.047, 4.529, 3.022], [3.271, 5.178, 7.199], [1.037, 10.656, 4.01], [4.141, 8.513, 0.664], [6.577, 8.983, 7.919], [8.291, 7.477, 1.96], [7.214, 7.572, 4.322], [7.889, 2.22, 7.132], [9.836, 6.371, 4.983], [5.388, 4.409, 3.399], [3.731, 5.928, 10.212], [10.314, 5.682, 1.937], [10.225, 4.777, 8.956], [3.065, 9.069, 4.507], [4.371, 10.764, 10.909], [10.867, 2.098, 7.932], [1.899, 3.431, 8.835], [10.978, 4.22, 3.988], [3.181, 10.423, 2.338], [4.156, 8.867, 8.882], [9.836, 2.541, 2.15], [1.636, 7.11, 0.186]], "Si": [[9.497, 6.809, 1.168], [1.466, 3.355, 3.997], [4.703, 5.8, 2.953], [6.761, 3.566, 3.223], [9.099, 10.074, 5.657], [8.512, 10.608, 10.18], [3.136, 2.65, 9.44], [1.843, 2.891, 0.91], [3.228, 9.902, 0.798], [5.175, 8.106, 7.749], [0.747, 0.577, 5.34], [10.055, 2.06, 0.608], [10.364, 4.943, 5.426], [8.988, 4.656, 9.968], [6.909, 7.743, 2.752], [2.133, 9.67, 3.363], [3.513, 7.69, 5.169], [2.178, 5.31, 6.065], [7.659, 3.407, 6.06], [1.009, 8.33, 0.986]]}}, "run_times": ["melt and quench on the learned potential PET-MAD-S 1.6 (with VASP's single points, to correct its pressure), 6 runs (96 to 103 atoms): 6,556 to 7,906 s each on 4 vCPUs (AMD EPYC).", "r²SCAN+rVV10 relaxation in VASP, 6 runs (96 to 103 atoms): 332 to 1,507 s each on 16 vCPUs (AMD EPYC).", "r²SCAN response to a field in VASP, 4 runs (98 to 103 atoms): 1,037 to 2,623 s each on 16 vCPUs (AMD EPYC, Intel Xeon).", "r²SCAN+rVV10 force constants in VASP, 4 runs (98 to 103 atoms): 447 to 1,195 s each on 16 vCPUs (AMD EPYC, Intel Xeon).", "r²SCAN+rVV10 elastic constants in VASP, 6 runs (96 to 103 atoms): 659 to 1,366 s each on 16 vCPUs (AMD EPYC, Intel Xeon).", "HSE06 levels in VASP, 4 runs (98 to 103 atoms): 109 to 432 s each on 16 vCPUs (AMD EPYC).", "r²SCAN optical spectrum in VASP, 4 runs (98 to 103 atoms): 516 to 1,350 s each on 16 vCPUs (AMD EPYC)."]}